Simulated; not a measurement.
{"conductor": "Al (fcc)", "boundary": "Σ9 (552)/(-1-12)[1-10] asymmetric tilt boundary", "disorientation_deg": 38.9, "series": ["The resistance of grain boundaries in Al (fcc): the misorientation of the (114) twin, on other planes through [1-10]", "The resistance of the Σ9 (552)/(-1-12)[1-10] asymmetric tilt boundary in cubic conductors"], "method": "Landauer transmission at zero bias between two semi-infinite perfect crystals, from plane-wave PAW DFT in our DFT code, in r²SCAN, PBEsol and LAK (the meta-GGA of Lebeda, Aschebrock and Kümmel), all on one structure. The junction's potential comes from a slab of 216 atoms, with about 15 Å or more of each crystal, k-points that span 38 Å or more, a Gaussian smearing of 0.1 eV and no search for lower electronic states. Each crystal's potential comes from a bulk run of its own. The plane waves fade out smoothly around 300 eV in r²SCAN, 300 eV in PBEsol and 570 eV in LAK. The conductance per area, G, is averaged over the electrons' energies at 300 K, with the atoms at rest, and is summed over 378 inequivalent k-points in r²SCAN, which the program refined. With G₁ and G₂ the perfect crystals' ballistic conductances, the specific resistance is 1/G − (1/G₁ + 1/G₂)/2, a formula that takes the arriving electrons' directions to be randomised. 1 fΩ m² is 10⁻¹⁵ Ω m². In r²SCAN, PBEsol and LAK we left out the program's second self-consistent run, at 300 K and on refined k-points.", "structure_found_by": "The clean boundary is flat, ordered and at 0 K. 3,303 trials on interatomic potentials, ranked by the learned potential PET-MAD, proposed its forms. r²SCAN relaxed the best in a periodic bicrystal, whose boundaries are about 18 Å apart, and this is the lowest that ended soundly, or the simplest that ties with it. It was then set between two perfect crystals at r²SCAN's lattice, which were held at the offset of that bicrystal's grains, and r²SCAN relaxed the 29 Å between them again, in a slab with about 7 Å or more of each.", "tests": "On 15 ordered grain boundaries in 11 conductors, 25 Å of each crystal in the slab changed the resistance by at most 0.5%. Relaxing a region about 10 Å thicker around each of those boundaries changed its resistance by at most 2%. As a second code, SIESTA with TBtrans repeated 200 of our smaller ordered boundaries in PBEsol, on the same structures and by the same formula. Of those, 95 had a guest, and 183 were drawn at random. It gave no result on 2 more. Our DFT code's whole resistance differed from SIESTA's by a median 1.3%, and by at most 20%.", "lab_check": "This method missed its lab check. As a share of what measured polycrystals show for each boundary crossed, which is itself uncertain by up to twofold, the median resistance of clean coincidence boundaries was about 90% in Al, 20% in Cu and 20% in Ni. Against less certain measurements it was about 50% in Au and 80% in Mo. Aluminium's coherent twin resisted 9 times as much as in its one measurement, in each of two programs. Earlier studies by this method missed too, as real boundaries in bulk metals resisted more than the calculated ones.", "results": {"r²SCAN": {"specific_resistance_fOhm_m2": 0.413, "conductance_per_fOhm_m2": 0.8865, "perfect_crystal's_ballistic_conductance_per_fOhm_m2": {"lower grain": 1.38, "upper grain": 1.42}, "percent_of_channels_reflected": {"lower grain": 35.8, "upper grain": 37.4}, "percent_that_must_reflect_for_want_of_a_channel_at_the_same_wavevector_of_this_cell": {"lower grain": 7.0, "upper grain": 9.0}, "program's_estimate_of_the_k_sum's_error_in_the_conductance_percent": 0.6}, "PBEsol": {"specific_resistance_fOhm_m2": 0.364, "conductance_per_fOhm_m2": 0.9607, "perfect_crystal's_ballistic_conductance_per_fOhm_m2": {"lower grain": 1.46, "upper grain": 1.5}, "percent_of_channels_reflected": {"lower grain": 34.2, "upper grain": 35.8}, "percent_that_must_reflect_for_want_of_a_channel_at_the_same_wavevector_of_this_cell": {"lower grain": 6.0, "upper grain": 8.0}, "program's_estimate_of_the_k_sum's_error_in_the_conductance_percent": 0.7}, "LAK": {"specific_resistance_fOhm_m2": 0.425, "conductance_per_fOhm_m2": 0.865, "perfect_crystal's_ballistic_conductance_per_fOhm_m2": {"lower grain": 1.35, "upper grain": 1.39}, "percent_of_channels_reflected": {"lower grain": 35.9, "upper grain": 37.7}, "percent_that_must_reflect_for_want_of_a_channel_at_the_same_wavevector_of_this_cell": {"lower grain": 7.0, "upper grain": 9.0}, "program's_estimate_of_the_k_sum's_error_in_the_conductance_percent": 0.7}}, "range_across_methods_as_percent_of_their_mean": 15.4, "resistivity_that_one_such_boundary_across_a_line_every_10_nm_would_add_uOhm_cm": {"r²SCAN": 4.13, "PBEsol": 3.64, "LAK": 4.25}, "copper_calculated_likewise": {"boundary": "Σ9 (552)/(-1-12)[1-10] asymmetric tilt boundary", "specific_resistance_fOhm_m2": {"r²SCAN": 0.186, "PBEsol": 0.183, "LAK": 0.192}, "this_boundary's_over_that": {"r²SCAN": 2.2, "PBEsol": 2.0, "LAK": 2.2}}, "the_boundary": {"about": "In r²SCAN, for the clean boundary in the periodic bicrystal. A bond joins atoms within 3.41 Å. An atom is disturbed if its neighbours lie, as a root mean square, over a tenth of the shortest bond from their places in either grain.", "lattice_constants_A": [3.995, 3.995, 3.995], "energy_J_m2": 0.601, "excess_volume_A3_per_A2": 0.39, "repeat's_area_A2": 58.6, "the_boundary's_plane_is": "no mirror or glide plane", "disturbed_atoms_per_nm2": 30.7, "net_bonds_missing_per_nm2": 18.8, "shortest_distances_A": {"bicrystal": {"Al–Al": 2.57}, "bulk": {"Al–Al": 2.82}}}, "its_electrons": {"method": "r²SCAN", "percent_reflected_at_0.15_eV_below_the_Fermi_level_at_it_and_0.15_eV_above": [35, 37, 36]}, "structure": {"repeat_in_the_plane_A": [[2.8246, 0.0, 0.0], [0.0, 20.7568, 0.0]], "lower_crystal": {"fills_the_heights_below_A": 1.955, "vectors_A": [[-2.8246, 0.0, 0.0], [0.0, -20.7568, 0.0], [1.4123, -6.1502, 0.2718]], "atoms_A": [["Al", 1.412, 10.378, 8.07]]}, "atoms_between_A": [["Al", 1.412, 0.395, 2.096], ["Al", 0.0, 14.993, 2.374], ["Al", 1.412, 8.841, 2.649], ["Al", 0.0, 2.699, 2.92], ["Al", 1.412, 17.305, 3.179], ["Al", 0.0, 11.143, 3.452], ["Al", 1.412, 5.001, 3.729], ["Al", 0.0, 19.615, 3.991], ["Al", 1.412, 13.45, 4.268], ["Al", 0.0, 7.303, 4.551], ["Al", 1.412, 1.167, 4.82], ["Al", 0.0, 15.769, 5.077], ["Al", 1.412, 9.611, 5.364], ["Al", 0.0, 3.478, 5.641], ["Al", 1.412, 18.088, 5.889], ["Al", 0.0, 11.917, 6.169], ["Al", 1.412, 5.78, 6.459], ["Al", 0.0, 20.404, 6.714], ["Al", 1.412, 14.235, 6.972], ["Al", 0.0, 8.084, 7.276], ["Al", 1.412, 1.958, 7.542], ["Al", 0.0, 16.554, 7.779], ["Al", 1.412, 10.389, 8.086], ["Al", 0.0, 4.257, 8.376], ["Al", 1.412, 18.877, 8.598], ["Al", 0.0, 12.695, 8.874], ["Al", 1.412, 6.551, 9.193], ["Al", 0.0, 0.438, 9.436], ["Al", 1.412, 15.004, 9.676], ["Al", 0.0, 8.856, 10.0], ["Al", 1.412, 2.732, 10.282], ["Al", 0.0, 17.324, 10.462], ["Al", 1.412, 11.165, 10.8], ["Al", 0.0, 5.013, 11.126], ["Al", 1.412, 19.669, 11.305], ["Al", 0.0, 13.459, 11.589], ["Al", 1.412, 7.331, 11.926], ["Al", 0.0, 1.226, 12.186], ["Al", 1.412, 15.782, 12.371], ["Al", 0.0, 9.65, 12.715], ["Al", 1.412, 3.468, 13.066], ["Al", 0.0, 18.095, 13.107], ["Al", 1.412, 11.933, 13.543], ["Al", 0.0, 5.812, 13.841], ["Al", 1.412, 20.48, 14.031], ["Al", 0.0, 14.238, 14.272], ["Al", 1.412, 8.161, 14.638], ["Al", 1.412, 16.557, 15.076], ["Al", 0.0, 1.917, 15.146], ["Al", 0.0, 10.403, 15.494], ["Al", 0.0, 18.848, 15.69], ["Al", 1.412, 4.279, 15.753], ["Al", 1.412, 12.745, 16.255], ["Al", 0.0, 6.727, 16.516], ["Al", 0.0, 15.028, 16.946], ["Al", 1.412, 0.192, 17.019], ["Al", 1.412, 8.916, 17.603], ["Al", 0.0, 4.627, 18.108], ["Al", 0.0, 11.284, 18.163], ["Al", 0.0, 18.638, 18.246], ["Al", 1.412, 2.41, 18.725], ["Al", 1.412, 16.348, 18.907], ["Al", 0.0, 7.161, 19.371], ["Al", 0.0, 13.986, 19.561], ["Al", 0.0, 0.197, 19.633], ["Al", 1.412, 4.86, 20.445], ["Al", 1.412, 11.739, 20.464], ["Al", 1.412, 18.666, 20.59], ["Al", 0.0, 9.44, 21.048], ["Al", 0.0, 2.534, 21.214], ["Al", 0.0, 16.335, 21.313], ["Al", 1.412, 7.166, 21.931], ["Al", 1.412, 14.032, 22.055], ["Al", 1.412, 0.236, 22.086], ["Al", 0.0, 4.851, 22.854], ["Al", 0.0, 11.734, 22.875], ["Al", 0.0, 18.669, 22.963], ["Al", 1.412, 9.428, 23.594], ["Al", 1.412, 2.542, 23.678], ["Al", 1.412, 16.34, 23.73], ["Al", 0.0, 7.141, 24.435], ["Al", 0.0, 14.03, 24.509], ["Al", 0.0, 0.228, 24.53], ["Al", 1.412, 11.715, 25.31], ["Al", 1.412, 4.838, 25.3], ["Al", 1.412, 18.662, 25.37], ["Al", 0.0, 16.337, 26.16], ["Al", 0.0, 2.531, 26.129], ["Al", 0.0, 9.419, 26.086], ["Al", 1.412, 14.021, 26.953], ["Al", 1.412, 0.216, 26.964], ["Al", 1.412, 7.125, 26.915], ["Al", 0.0, 11.715, 27.757], ["Al", 0.0, 18.65, 27.792], ["Al", 0.0, 4.824, 27.753], ["Al", 1.412, 9.415, 28.558], ["Al", 1.412, 16.332, 28.593], ["Al", 1.412, 2.515, 28.578], ["Al", 0.0, 7.116, 29.374], ["Al", 0.0, 14.02, 29.392], ["Al", 0.0, 0.2, 29.397], ["Al", 1.412, 4.815, 30.206], ["Al", 1.412, 11.718, 30.21], ["Al", 1.412, 18.644, 30.222], ["Al", 0.0, 2.508, 31.022], ["Al", 0.0, 9.416, 31.016], ["Al", 0.0, 16.336, 31.028]], "upper_crystal": {"fills_the_heights_above_A": 31.431, "vectors_A": [[2.8246, 0.0, 0.0], [0.0, 6.9189, 0.0], [-1.4123, -2.3063, 0.8154]], "atoms_A": [["Al", 1.412, 18.649, 25.316]]}}, "run_times": ["r²SCAN relaxation between two leads, in our DFT code (160 atoms): 14 s on one H100.", "r²SCAN transmission in our DFT code (216 atoms): 78 s on one H100.", "PBEsol transmission in our DFT code (216 atoms): 77 s on one H100.", "LAK transmission in our DFT code (216 atoms): 143 s on one H100."]}